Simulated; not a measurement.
{"formula": "CaMnCoC2", "space_group": "I-4m2", "property": "Bader charges", "method": {"name": "r²SCAN, with Bader's analysis of the density", "program": "our DFT code", "known_error": "In our tests on over 100 crystals, our DFT code's and VASP's mean charges of an element differed by 0.01 e in the median, and by about 0.3 e at most, in perchlorates, where our DFT code's match a calculation with all the electrons."}, "notes": ["A Bader charge is not an oxidation state: in a salt it's usually smaller, and in an alloy it also counts how the atoms share the space.", "Our own script averages the atoms' charges, and gives any maximum of the density on a bond between two like atoms of a non-metal or metalloid to those atoms.", "Electrons between the atoms, as in an electride, count as an atom's unless the density has a maximum there.", "The remaining notes are on the crystal's structure and ground state.", "r²SCAN puts the magnetic metals Cr, Fe and Co too low in energy beside many of their compounds, so one that has been made can seem unstable, most of all where that element is among its competing phases.", "r²SCAN can give a metal moments that are too large, or that the real one lacks, and can choose the wrong order."], "caution": "The crystal's structure or ground state is in some doubt; see the notes after the results.", "values": {"mean_charges_e": {"Ca": 1.43, "Mn": 0.9, "Co": 0.36, "C": -1.34}, "mean_basin_volumes_Å3": {"Ca": 13.0, "Mn": 9.4, "Co": 10.3, "C": 13.6}}, "structure": {"cell": {"a": 3.447, "c": 10.068}, "sites": [["Ca", "2a", 0, 0, 0], ["Mn", "2c", 0, 0.5, 0.25], ["Co", "2d", 0, 0.5, 0.75], ["C", "4e", 0, 0, 0.3374]], "relaxed_in": "r²SCAN", "starting_structure": "a calculated one from the Alexandria database"}, "ground_state": {"method": "r²SCAN", "program": "our DFT code", "energy_above_hull_meV_per_atom": 160, "magnetic_order": "antiferromagnetic", "kind_of_order_is_decided_in_this_method": false}, "notes_on_the_results": {"notes": ["The remaining notes are on the crystal's structure and ground state.", "The magnetic order is undecided, since the lowest states are too close to rank with confidence."]}, "run_times": {"this_property": ["Our DFT code, r²SCAN single point with Bader charges (10 atoms, 726 k-points, spin-polarised): 2.9 min on 4 vCPUs (AMD EPYC)."]}}